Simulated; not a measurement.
{"formula": "SrAl2S4", "space_group": "Fddd", "property": "point defect", "of": {"defect": "La on Sr's site", "site": ["Sr", "8a", 0.125, 0.125, 0.125]}, "method": {"name": "HSE06 supercell at one k-point, with the atoms held where r²SCAN left them after a search in PBEsol, and corrected for its size", "program": "VASP 6.6.1, with our DFT code for the band gap and the permittivities, and pydefect 0.10.1 for the correction", "known_error": "Twenty donors' levels were 0.13 eV from measured ones on average, but the eight deeper than 0.1 eV were 0.3 off and the worst 1.2."}, "notes": ["VASP then ran HSE06 on four of the defect's structures and on the perfect cell, with the atoms held. Those are the states that were stable in r²SCAN or might become so, with any other spin that lay lowest in PBEsol but that neither of the two could hold, and the hybrid hasn't tested any other charge. The valence-band top is the perfect cell's highest level, moved by r²SCAN's step from its k-point to the true top, and the gap of 4.8 eV is HSE06's by our DFT code.", "This La has its usual valence at a charge of +1, so at −2 the last electrons may be trapped on the host's atoms beside it. Only the nearest neighbours are listed, so longer bonds may be left out.", "The remaining notes are on the crystal's structure and ground state.", "The gap in r²SCAN is typically 20 to 30% too narrow, by our tests."], "caution": "Some of these results are doubtful; see the notes after them.", "structure": {"origin_choice": 2, "cell": {"a": 12.174, "b": 20.55, "c": 21.04}, "sites": [["Sr", "8a", 0.125, 0.125, 0.125], ["Sr", "8b", 0.125, 0.125, 0.625], ["Sr", "16g", 0.125, 0.125, 0.3736], ["Al", "32h", 0.084, 0.303, 0.2499], ["Al", "32h", 0.1219, 0.2627, 0.7504], ["S", "32h", 0.0007, 0, 0.9189], ["S", "32h", 0.0009, 0.2503, 0.6693], ["S", "32h", 0.0097, 0.3459, 0.4992], ["S", "32h", 0.014, 0.0747, 0.7507]], "relaxed_in": "r²SCAN", "starting_structure": "a calculated one from the Materials Project"}, "values": {"host_band_gap_eV": 4.81, "stable_charges": null, "transition_levels": [{"charges": "+1/0", "above_valence_band_eV": null, "below_conduction_band_eV": null}, {"charges": "0/-1", "above_valence_band_eV": null, "below_conduction_band_eV": null}, {"charges": "-1/-2", "above_valence_band_eV": null, "below_conduction_band_eV": null}]}, "ground_state": {"method": "r²SCAN", "program": "our DFT code", "energy_above_hull_meV_per_atom": 0, "magnetic_order": "none"}, "notes_on_the_results": {"notes": ["Charges from +1 to −3 were calculated, in a supercell of 56 atoms whose images lie 11.9 Å apart. There, at one mean-value k-point, away from Γ, VASP relaxed 23 defect structures with PBEsol, and then, with r²SCAN, the best at each charge that the defect held. A relaxation stops, often at its first step in the second functional, once it is predicted to gain under 4 meV more in the first or 8 meV in the second, and that gain is counted. One that runs out of steps may have up to 50 meV left. The size correction (after Kumagai and Oba) uses a static permittivity of 7.4 to 8.2 by axis. Of three sites it is on the one that is lowest at a charge of +1, by 0.01 and 0.03 eV in PBEsol. Its other charges were started only there, and on another site its levels may differ.", "The study in r²SCAN has these doubts. At a charge of 0 the electron settles on La, whose empty 4f levels r²SCAN puts too low, so that charge's energy and levels aren't settled. At a charge of −2 the electron settles on La, whose empty 4f levels r²SCAN puts too low, so that charge's energy and levels aren't settled. Whether a charge more negative than 0 is stable isn't known, since that turns on an energy that this method can't give. The hybrid ran only on its structures, so a level beside a charge of 0 and −2 isn't settled here either.", "As the Fermi level rises through the gap, the defect's charge seems to go from +1 to 0, then −1, then −2. (+1/0) isn't settled, and came out 3.84 eV above the valence-band top and 0.97 eV below the conduction-band bottom. (0/−1) isn't settled, and came out 4.70 eV above the valence-band top and 0.11 eV below the conduction-band bottom. (−1/−2) isn't settled, and came out 4.74 eV above the valence-band top and 0.07 eV below the conduction-band bottom.", "Counting from the valence-band top, the study from r²SCAN's energies, in the same gap, has (+1/0) at 3.84 eV; (0/−1) at 4.71 eV; (−1/−2) at 4.78 eV. Not all of that study's levels are settled.", "At a charge of +1, it has 8 S at 3.05 Å, where Sr had 8 S at 3.14 Å. At a charge of 0, with one unpaired electron and 84% of the atoms' spin on one La, it has 8 S at 3.09 to 3.15 Å, where Sr had 8 S at 3.14 Å. At a charge of −1, it has 8 S at 3.02 to 3.37 Å and 1 Al at 3.09 Å, where Sr had 8 S at 3.14 Å, and lies 0.3 Å off the site, and one Al atom has moved 0.8 Å towards the defect's site. At a charge of −2, with one unpaired electron and 78% of the atoms' spin on one La, it has 1 Al at 2.93 Å and 7 S at 3.02 to 3.41 Å, where Sr had 8 S at 3.14 Å (of which 1 S is now 3.69 Å away), and lies 0.5 Å off the site, and one S atom has moved 0.8 Å off its site.", "Where La has a partly filled d or f shell, its levels are less sure, since its structures and spins come from semilocal functionals, and a hybrid too can misplace such a shell. That near the conduction-band bottom, and at so high a charge, (−1/−2) may not lie in the gap at all, given the error of the correction for the cell's size.", "HSE06 often makes so wide a gap too narrow, by a few tenths of an eV or, in the widest, by over 2 eV, so levels may lie further from one edge or both than is given, and one just inside the true gap may be missed."]}, "run_times": {"this_property": ["Our DFT code, r²SCAN single point (56 atoms, 2×2×2 k-mesh): 31 s on 4 vCPUs (AMD EPYC).", "Our DFT code, HSE06 single point with band energies (56 atoms, 4 k-points, bands at 1 k-point): 3.6 min on 32 vCPUs (AMD EPYC).", "Our DFT code, r²SCAN single point with band energies (56 atoms, 3×3×3 k-mesh, bands at 4 k-points): 23 s on 16 vCPUs (AMD EPYC).", "Our DFT code, r²SCAN DFPT Γ-point phonons, permittivity and Born charges with their ground state (56 atoms, 2×2×2 k-mesh, further k-points of its own for the field's response): 3.5 min on 16 vCPUs (AMD EPYC).", "pydefect, finite-size charge corrections, 29 runs: 2 to 3 s each on 4 vCPUs, summing to 63 s.", "Its runs, timed or not, include those on the perfect crystal, and the semilocal search for the defect's structures."]}}